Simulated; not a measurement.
{"formula": "LiCoGaF6", "space_group": "P4_2nm", "property": "a calculation that gave no result", "of": {"calculation": "magnetocrystalline anisotropy", "settings": {"functional": "r2SCAN", "self-consistent": false}}, "method": {"name": "magnetocrystalline anisotropy, for the crystal as relaxed in r²SCAN+U (U = 2.3 eV on Co)", "program": "dft"}, "notes": ["The remaining notes are on the crystal's structure and ground state.", "In our tests on five chlorides and bromides, the gap in r²SCAN with a U was up to 1.5 eV too narrow. We have tested no fluoride, whose gap may be several eV too narrow.", "r²SCAN+U can choose the wrong magnetic order, or give one to a crystal that really has none."], "caution": "The crystal's structure or ground state is in some doubt; see the notes after the results.", "structure": {"cell": {"a": 4.622, "c": 9.08}, "sites": [["Li", "2a", 0, 0, 0], ["Co", "2a", 0, 0, 0.3296], ["Ga", "2a", 0, 0, 0.6647], ["F", "4c", 0.1932, 0.1932, 0.5087], ["F", "4c", 0.1912, 0.1912, 0.8224], ["F", "4c", 0.2096, 0.2096, 0.1626]], "relaxed_in": "r²SCAN+U (U = 2.3 eV on Co)", "starting_structure": "a calculated one from the Alexandria database"}, "ground_state": {"method": "r²SCAN+U", "program": "dft", "energy_above_hull_meV_per_atom": 0, "magnetic_order": "antiferromagnetic", "kind_of_order_is_decided_in_this_method": false}, "notes_on_the_results": {"notes": ["The anisotropy is not settled, since the spins' response to spin–orbit coupling comes out unstable. An unstable response may be the method's fault, or the calculated collinear order may be no minimum.", "The remaining notes are on the crystal's structure and ground state.", "The magnetic order is undecided, since the lowest states are too close to rank with confidence."]}, "run_times": {"this_calculation": ["r²SCAN single point with force-theorem magnetic anisotropy, stopped by an error, 3 runs (36 atoms, 45 k-points, spin-polarised): 89 s to 4.5 min each on 16 vCPUs, summing to 9.4 min."]}}